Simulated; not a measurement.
{"material": "amorphous Zr₀.₆Nb₀.₄O₂.₂ on GaN", "family": "amorphous insulators on GaN and silicon carbide", "design": {"channel": "GaN", "host": "Zr", "guest": "Nb", "share": 0.4, "nitrogen": 0}, "what": "one periodic stack of amorphous Zr₀.₆Nb₀.₄O₂.₂ and GaN(0001), with two interfaces", "formula": "Ga120Nb14Zr21H18N120O86", "method": "Quenched from the melt with the learned potential PET-MAD, and partly relaxed in r²SCAN with the channel's inner planes held. The barriers use this stack's line-up, HSE06 edges for the channel, and dielectric-dependent PBE0 edges for the vibrating glass. The channel is two mirrored halves, whose backs are capped with hydrogen and face each other across a gap.", "check_against_measurements": {"summary": "Barriers for holes were compared with 18 photoemission values from three groups, mostly of simple oxides on GaN. A change of insulator within one group's values was 0.63 eV off, against 1.03 eV for predicting no change, but among the metal oxides alone it was hardly better than predicting no change. Barriers for electrons failed the same check (1.6 eV off, no better than no change), and oxynitrides, the interface's own dipole and the other properties are unchecked.", "properties": {"barrier for holes": {"bar": "missed, with an error in a change of 0.63 eV, where 0.5 was allowed and predicting no change gives 1.03", "least_change_taken_as_resolved": "0.65 eV"}}, "failed": {"barrier for electrons": "an error in a change of 1.63 eV, against a bar of 0.50 and 1.60 for predicting no change"}}, "known_limit": "Against 12 measured cases on GaN and SiC, ten of this method's conduction edges were within about 0.8 eV, as often high as low. MgO's was about 3 eV too low, and that of an oxide of Al and Ti 1.5 eV too high. So a change in the barrier for electrons between insulators was no better than predicting none.", "caveats": ["By our own rule, a cell is partly crystallised if its cations' strongest Bragg peak is over half a perfect crystal's. Glassy ones have 0.15 to 0.4 of it, and some lie between.", "The hybrid's gaps of these glasses can miss those of real films by about 2 eV either way. Silica's is 9.9 eV against a measured 8.9 (Afanas'ev and Stesmans, 2000), and MgO's barriers on GaN are 2.3 eV for holes and 0.1 for electrons, against a measured 1.2 and 2.8 (Supardan and colleagues, 2019)."], "against_photoemission": "This very pair wasn't compared. In the check's ZrO₂ on GaN, the insulator's conduction edge over the channel's valence edge is 0.32 eV below one group's measured value, and the barrier for holes is 0.75 eV above one group's measured value. This design may miss by another amount.", "quench_ps": 13.8, "partly_crystallised": false, "strongest_bragg_peak_of_the_cations": 0.27, "barriers_ev": {"electrons": 1.001, "holes": 1.101}, "r2scan_gap_at_one_k_point_ev": 2.362, "largest_force_left_ev_angstrom": 0.064, "structure_from_learned_potential": {"lattice_angstrom": [[9.567, 5.524, 0.0], [-9.567, 5.524, 0.0], [0.0, 0.0, 46.054]], "sites_fractional": [["Ga", 0.0011, 0.5008, 0.6085], ["Ga", 0.1664, 0.8378, 0.6076], ["Ga", 0.0003, 0.0028, 0.609], ["Ga", 0.1666, 0.3356, 0.61], ["Ga", 0.3367, 0.6671, 0.6101], ["Ga", 0.3398, 0.1723, 0.6088], ["Ga", 0.5003, 0.4995, 0.6101], ["Ga", 0.6699, 0.8393, 0.6094], ["Ga", 0.4999, 0.999, 0.6089], ["Ga", 0.6696, 0.337, 0.6097], ["Ga", 0.8354, 0.67, 0.6077], ["Ga", 0.8357, 0.1703, 0.6098], ["N", 0.1702, 0.6701, 0.5964], ["N", 0.3358, 0.003, 0.5947], ["N", 0.1695, 0.1691, 0.5964], ["N", 0.3346, 0.5007, 0.5955], ["N", 0.5011, 0.8337, 0.5951], ["N", 0.5042, 0.3377, 0.5946], ["N", 0.6656, 0.6691, 0.5964], ["N", 0.8351, 0.0039, 0.595], ["N", 0.6673, 0.1676, 0.5963], ["N", 0.8357, 0.5031, 0.595], ["N", 0.0009, 0.8378, 0.5939], ["N", 0.0008, 0.3338, 0.5947], ["Ga", 0.1676, 0.667, 0.5533], ["Ga", 0.334, 0.0007, 0.5527], ["Ga", 0.1671, 0.1671, 0.5534], ["Ga", 0.3336, 0.4999, 0.5533], ["Ga", 0.5, 0.8331, 0.553], ["Ga", 0.5007, 0.3342, 0.5528], ["Ga", 0.6658, 0.6668, 0.5534], ["Ga", 0.8335, 0.0006, 0.5529], ["Ga", 0.6669, 0.1668, 0.5534], ["Ga", 0.8335, 0.5001, 0.5528], ["Ga", 0.0001, 0.8343, 0.5522], ["Ga", 0.0002, 0.3329, 0.5528], ["N", 0.0, 0.5, 0.5389], ["N", 0.1667, 0.8333, 0.5389], ["N", 0.0, 0.0, 0.5389], ["N", 0.1667, 0.3333, 0.5389], ["N", 0.3333, 0.6667, 0.5389], ["N", 0.3333, 0.1667, 0.5389], ["N", 0.5, 0.5, 0.5389], ["N", 0.6667, 0.8333, 0.5389], ["N", 0.5, 0.0, 0.5389], ["N", 0.6667, 0.3333, 0.5389], ["N", 0.8333, 0.6667, 0.5389], ["N", 0.8333, 0.1667, 0.5389], ["Ga", 0.0, 0.5, 0.4964], ["Ga", 0.1667, 0.8333, 0.4964], ["Ga", 0.0, 0.0, 0.4964], ["Ga", 0.1667, 0.3333, 0.4964], ["Ga", 0.3333, 0.6667, 0.4964], ["Ga", 0.3333, 0.1667, 0.4964], ["Ga", 0.5, 0.5, 0.4964], ["Ga", 0.6667, 0.8333, 0.4964], ["Ga", 0.5, 0.0, 0.4964], ["Ga", 0.6667, 0.3333, 0.4964], ["Ga", 0.8333, 0.6667, 0.4964], ["Ga", 0.8333, 0.1667, 0.4964], ["N", 0.1667, 0.6667, 0.4825], ["N", 0.3333, 1.0, 0.4825], ["N", 0.1667, 0.1667, 0.4825], ["N", 0.3333, 0.5, 0.4825], ["N", 0.5, 0.8333, 0.4825], ["N", 0.5, 0.3333, 0.4825], ["N", 0.6667, 0.6667, 0.4825], ["N", 0.8333, 1.0, 0.4825], ["N", 0.6667, 0.1667, 0.4825], ["N", 0.8333, 0.5, 0.4825], ["N", 0.0, 0.8333, 0.4825], ["N", 1.0, 0.3333, 0.4825], ["Ga", 0.1667, 0.6667, 0.4401], ["Ga", 0.3333, 1.0, 0.4401], ["Ga", 0.1667, 0.1667, 0.4401], ["Ga", 0.3333, 0.5, 0.4401], ["Ga", 0.5, 0.8333, 0.4401], ["Ga", 0.5, 0.3333, 0.4401], ["Ga", 0.6667, 0.6667, 0.4401], ["Ga", 0.8333, 1.0, 0.4401], ["Ga", 0.6667, 0.1667, 0.4401], ["Ga", 0.8333, 0.5, 0.4401], ["Ga", 0.0, 0.8333, 0.4401], ["Ga", 1.0, 0.3333, 0.4401], ["N", 0.0, 0.5, 0.4262], ["N", 0.1667, 0.8333, 0.4262], ["N", 0.0, 0.0, 0.4262], ["N", 0.1667, 0.3333, 0.4262], ["N", 0.3333, 0.6667, 0.4262], ["N", 0.3333, 0.1667, 0.4262], ["N", 0.5, 0.5, 0.4262], ["N", 0.6667, 0.8333, 0.4262], ["N", 0.5, 0.0, 0.4262], ["N", 0.6667, 0.3333, 0.4262], ["N", 0.8333, 0.6667, 0.4262], ["N", 0.8333, 0.1667, 0.4262], ["Ga", 0.0, 0.5, 0.3837], ["Ga", 0.1667, 0.8333, 0.3837], ["Ga", 0.0, 0.0, 0.3837], ["Ga", 0.1667, 0.3333, 0.3837], ["Ga", 0.3333, 0.6667, 0.3837], ["Ga", 0.3333, 0.1667, 0.3837], ["Ga", 0.5, 0.5, 0.3837], ["Ga", 0.6667, 0.8333, 0.3837], ["Ga", 0.5, 0.0, 0.3837], ["Ga", 0.6667, 0.3333, 0.3837], ["Ga", 0.8333, 0.6667, 0.3837], ["Ga", 0.8333, 0.1667, 0.3837], ["N", 0.1667, 0.6667, 0.3698], ["N", 0.3333, 1.0, 0.3698], ["N", 0.1667, 0.1667, 0.3698], ["N", 0.3333, 0.5, 0.3698], ["N", 0.5, 0.8333, 0.3698], ["N", 0.5, 0.3333, 0.3698], ["N", 0.6667, 0.6667, 0.3698], ["N", 0.8333, 1.0, 0.3698], ["N", 0.6667, 0.1667, 0.3698], ["N", 0.8333, 0.5, 0.3698], ["N", 0.0, 0.8333, 0.3698], ["N", 1.0, 0.3333, 0.3698], ["H", 0.3333, 1.0, 0.3476], ["H", 0.1667, 0.1667, 0.3476], ["H", 0.3333, 0.5, 0.3476], ["H", 0.5, 0.8333, 0.3476], ["H", 0.6667, 0.6667, 0.3476], ["H", 0.6667, 0.1667, 0.3476], ["H", 0.8333, 0.5, 0.3476], ["H", 0.0, 0.8333, 0.3476], ["H", 1.0, 0.3333, 0.3476], ["Ga", 0.9973, 0.4992, 0.0008], ["Ga", 0.1655, 0.8307, 0.9999], ["Ga", 0.9945, 0.9979, 0.9989], ["Ga", 0.1649, 0.3315, 0.001], ["Ga", 0.3271, 0.661, 0.0021], ["Ga", 0.3339, 0.1662, 0.9977], ["Ga", 0.4971, 0.4978, 0.9992], ["Ga", 0.6646, 0.8322, 0.9997], ["Ga", 0.5028, 0.0029, 0.0003], ["Ga", 0.6676, 0.3332, 0.0008], ["Ga", 0.8337, 0.6673, 0.0017], ["Ga", 0.8303, 0.1635, 0.0002], ["N", 0.1631, 0.6651, 0.0149], ["N", 0.3329, 0.9997, 0.0131], ["N", 0.1657, 0.163, 0.0127], ["N", 0.3314, 0.4962, 0.0149], ["N", 0.4966, 0.8321, 0.0133], ["N", 0.499, 0.3321, 0.013], ["N", 0.6642, 0.6654, 0.0135], ["N", 0.8289, 0.9979, 0.0145], ["N", 0.6669, 0.1673, 0.0147], ["N", 0.8318, 0.4992, 0.0151], ["N", 0.0014, 0.8352, 0.0136], ["N", 0.9966, 0.3312, 0.0136], ["Ga", 0.1661, 0.6667, 0.0568], ["Ga", 0.3334, 0.0004, 0.0558], ["Ga", 0.1668, 0.1656, 0.0556], ["Ga", 0.3334, 0.4992, 0.0568], ["Ga", 0.5001, 0.8337, 0.0561], ["Ga", 0.4996, 0.333, 0.0558], ["Ga", 0.666, 0.6664, 0.0561], ["Ga", 0.8329, 0.9997, 0.0564], ["Ga", 0.667, 0.1669, 0.0566], ["Ga", 0.8332, 0.4997, 0.0569], ["Ga", 0.0007, 0.8342, 0.0561], ["Ga", 0.9994, 0.333, 0.0563], ["N", 0.0, 0.5, 0.0703], ["N", 0.1667, 0.8333, 0.0703], ["N", 0.0, 0.0, 0.0703], ["N", 0.1667, 0.3333, 0.0703], ["N", 0.3333, 0.6667, 0.0703], ["N", 0.3333, 0.1667, 0.0703], ["N", 0.5, 0.5, 0.0703], ["N", 0.6667, 0.8333, 0.0703], ["N", 0.5, 0.0, 0.0703], ["N", 0.6667, 0.3333, 0.0703], ["N", 0.8333, 0.6667, 0.0703], ["N", 0.8333, 0.1667, 0.0703], ["Ga", 0.0, 0.5, 0.1128], ["Ga", 0.1667, 0.8333, 0.1128], ["Ga", 0.0, 0.0, 0.1128], ["Ga", 0.1667, 0.3333, 0.1128], ["Ga", 0.3333, 0.6667, 0.1128], ["Ga", 0.3333, 0.1667, 0.1128], ["Ga", 0.5, 0.5, 0.1128], ["Ga", 0.6667, 0.8333, 0.1128], ["Ga", 0.5, 0.0, 0.1128], ["Ga", 0.6667, 0.3333, 0.1128], ["Ga", 0.8333, 0.6667, 0.1128], ["Ga", 0.8333, 0.1667, 0.1128], ["N", 0.1667, 0.6667, 0.1267], ["N", 0.3333, 1.0, 0.1267], ["N", 0.1667, 0.1667, 0.1267], ["N", 0.3333, 0.5, 0.1267], ["N", 0.5, 0.8333, 0.1267], ["N", 0.5, 0.3333, 0.1267], ["N", 0.6667, 0.6667, 0.1267], ["N", 0.8333, 1.0, 0.1267], ["N", 0.6667, 0.1667, 0.1267], ["N", 0.8333, 0.5, 0.1267], ["N", 0.0, 0.8333, 0.1267], ["N", 1.0, 0.3333, 0.1267], ["Ga", 0.1667, 0.6667, 0.1692], ["Ga", 0.3333, 1.0, 0.1692], ["Ga", 0.1667, 0.1667, 0.1692], ["Ga", 0.3333, 0.5, 0.1692], ["Ga", 0.5, 0.8333, 0.1692], ["Ga", 0.5, 0.3333, 0.1692], ["Ga", 0.6667, 0.6667, 0.1692], ["Ga", 0.8333, 1.0, 0.1692], ["Ga", 0.6667, 0.1667, 0.1692], ["Ga", 0.8333, 0.5, 0.1692], ["Ga", 0.0, 0.8333, 0.1692], ["Ga", 1.0, 0.3333, 0.1692], ["N", 0.0, 0.5, 0.1831], ["N", 0.1667, 0.8333, 0.1831], ["N", 0.0, 0.0, 0.1831], ["N", 0.1667, 0.3333, 0.1831], ["N", 0.3333, 0.6667, 0.1831], ["N", 0.3333, 0.1667, 0.1831], ["N", 0.5, 0.5, 0.1831], ["N", 0.6667, 0.8333, 0.1831], ["N", 0.5, 0.0, 0.1831], ["N", 0.6667, 0.3333, 0.1831], ["N", 0.8333, 0.6667, 0.1831], ["N", 0.8333, 0.1667, 0.1831], ["Ga", 0.0, 0.5, 0.2256], ["Ga", 0.1667, 0.8333, 0.2256], ["Ga", 0.0, 0.0, 0.2256], ["Ga", 0.1667, 0.3333, 0.2256], ["Ga", 0.3333, 0.6667, 0.2256], ["Ga", 0.3333, 0.1667, 0.2256], ["Ga", 0.5, 0.5, 0.2256], ["Ga", 0.6667, 0.8333, 0.2256], ["Ga", 0.5, 0.0, 0.2256], ["Ga", 0.6667, 0.3333, 0.2256], ["Ga", 0.8333, 0.6667, 0.2256], ["Ga", 0.8333, 0.1667, 0.2256], ["N", 0.1667, 0.6667, 0.2395], ["N", 0.3333, 1.0, 0.2395], ["N", 0.1667, 0.1667, 0.2395], ["N", 0.3333, 0.5, 0.2395], ["N", 0.5, 0.8333, 0.2395], ["N", 0.5, 0.3333, 0.2395], ["N", 0.6667, 0.6667, 0.2395], ["N", 0.8333, 1.0, 0.2395], ["N", 0.6667, 0.1667, 0.2395], ["N", 0.8333, 0.5, 0.2395], ["N", 0.0, 0.8333, 0.2395], ["N", 1.0, 0.3333, 0.2395], ["H", 0.3333, 1.0, 0.2616], ["H", 0.1667, 0.1667, 0.2616], ["H", 0.3333, 0.5, 0.2616], ["H", 0.5, 0.8333, 0.2616], ["H", 0.6667, 0.6667, 0.2616], ["H", 0.6667, 0.1667, 0.2616], ["H", 0.8333, 0.5, 0.2616], ["H", 0.0, 0.8333, 0.2616], ["H", 1.0, 0.3333, 0.2616], ["Zr", 0.6976, 0.007, 0.7514], ["Zr", 0.6582, 0.6749, 0.7254], ["Nb", 0.8289, 0.516, 0.9373], ["O", 0.1625, 0.4869, 0.9113], ["O", 0.7989, 0.1407, 0.9598], ["Nb", 0.9904, 0.8304, 0.673], ["O", 0.3044, 0.8252, 0.8095], ["O", 0.2257, 0.9695, 0.9017], ["Nb", 0.8505, 0.0251, 0.6761], ["O", 0.1264, 0.0454, 0.7957], ["O", 0.1077, 0.1092, 0.7404], ["O", 0.6359, 0.796, 0.7609], ["O", 0.1593, 0.8725, 0.647], ["O", 0.1611, 0.537, 0.8136], ["O", 0.014, 0.7722, 0.7949], ["O", 0.1922, 0.3744, 0.7584], ["O", 0.3142, 0.342, 0.8154], ["O", 0.4954, 0.3668, 0.8789], ["O", 0.2589, 0.9865, 0.7523], ["O", 0.0745, 0.148, 0.8588], ["O", 0.1433, 0.3158, 0.9615], ["O", 0.997, 0.6948, 0.6939], ["O", 0.8451, 0.6529, 0.9623], ["O", 0.4709, 0.1664, 0.8135], ["O", 0.9783, 0.9986, 0.6496], ["O", 0.3573, 0.8554, 0.7019], ["O", 0.9477, 0.5665, 0.829], ["O", 0.4303, 0.6004, 0.8004], ["O", 0.6951, 0.31, 0.8543], ["O", 0.4804, 0.9486, 0.7592], ["O", 0.6854, 0.6025, 0.8049], ["Zr", 0.325, 0.4813, 0.6767], ["Zr", 0.5862, 0.8774, 0.8676], ["O", 0.8768, 0.3988, 0.702], ["O", 0.5124, 0.0115, 0.8542], ["O", 0.3769, 0.7063, 0.862], ["Zr", 0.8847, 0.5625, 0.7265], ["Zr", 0.5453, 0.3581, 0.6767], ["O", 0.4855, 0.4746, 0.6505], ["Nb", 0.3346, 0.6813, 0.8231], ["O", 0.0843, 0.7425, 0.7454], ["Zr", 0.335, 0.0112, 0.6718], ["O", 0.6703, 0.3502, 0.6489], ["O", 0.1695, 0.3545, 0.6496], ["O", 0.9455, 0.9813, 0.9609], ["Nb", 0.0067, 0.1921, 0.7611], ["O", 0.3639, 0.8019, 0.921], ["Nb", 0.6868, 0.1715, 0.9324], ["O", 0.9972, 0.518, 0.9608], ["O", 0.6281, 0.7159, 0.8491], ["O", 0.1726, 0.9936, 0.6964], ["Nb", 0.2951, 0.1673, 0.8114], ["O", 0.8351, 0.8684, 0.8119], ["O", 0.3584, 0.3427, 0.7008], ["Nb", 0.3618, 0.4328, 0.7758], ["Nb", 0.2976, 0.836, 0.7415], ["Nb", 0.9439, 0.1801, 0.8416], ["O", 0.6648, 0.0283, 0.9082], ["Zr", 0.4731, 0.6779, 0.9359], ["O", 0.6446, 0.8208, 0.9593], ["Zr", 0.1633, 0.6464, 0.9328], ["O", 0.9101, 0.486, 0.7637], ["O", 0.2885, 0.1164, 0.8518], ["O", 0.5225, 0.0402, 0.9601], ["O", 0.6368, 0.7819, 0.9034], ["O", 0.2553, 0.6746, 0.7606], ["Nb", 0.9905, 0.366, 0.678], ["Zr", 0.8735, 0.4574, 0.8674], ["Zr", 0.4489, 0.3447, 0.926], ["O", 0.8631, 0.7078, 0.6465], ["O", 0.9998, 0.4793, 0.6476], ["Zr", 0.8204, 0.9671, 0.9302], ["O", 0.6837, 0.514, 0.7076], ["O", 0.3533, 0.1663, 0.9571], ["O", 0.3695, 0.6644, 0.65], ["O", 0.7893, 0.5946, 0.8667], ["O", 0.9787, 0.602, 0.9085], ["Zr", 0.0311, 0.8976, 0.7607], ["O", 0.3683, 0.2607, 0.7683], ["O", 0.9918, 0.2157, 0.8016], ["O", 0.943, 0.9328, 0.9019], ["O", 0.4362, 0.5225, 0.9085], ["O", 0.5087, 0.1712, 0.9117], ["O", 0.4599, 0.1687, 0.7014], ["O", 0.8668, 0.2094, 0.7453], ["O", 0.476, 0.4937, 0.9595], ["Zr", 0.3448, 0.9855, 0.9355], ["O", 0.1904, 0.8279, 0.9596], ["Zr", 0.6093, 0.5835, 0.8808], ["O", 0.6698, 0.5064, 0.919], ["Zr", 0.5106, 0.0076, 0.8065], ["O", 0.6811, 0.9689, 0.7037], ["O", 0.8511, 0.8593, 0.6954], ["Zr", 0.4993, 0.1881, 0.865], ["O", 0.4697, 0.9638, 0.6489], ["O", 0.5037, 0.6666, 0.698], ["O", 0.55, 0.847, 0.8193], ["O", 0.9487, 0.1719, 0.9135], ["O", 0.6777, 0.882, 0.6492], ["Nb", 0.1019, 0.0015, 0.879], ["Zr", 0.5091, 0.8308, 0.6756], ["O", 0.6955, 0.3407, 0.9604], ["Zr", 0.2993, 0.1683, 0.7265], ["O", 0.8009, 0.3382, 0.9114], ["Nb", 0.125, 0.3074, 0.9223], ["O", 0.9675, 0.3406, 0.8582], ["O", 0.5067, 0.5269, 0.75], ["O", 0.1595, 0.4766, 0.6973], ["O", 0.6975, 0.0844, 0.7904], ["O", 0.3768, 0.1795, 0.6482], ["O", 0.8545, 0.1759, 0.6502], ["O", 0.2438, 0.2404, 0.9104], ["O", 0.3032, 0.6276, 0.9626], ["O", 0.033, 0.8598, 0.8536], ["Nb", 0.6537, 0.7508, 0.8021], ["O", 0.7777, 0.031, 0.8533], ["Zr", 0.8748, 0.7073, 0.8289], ["Zr", 0.0644, 0.6182, 0.7872], ["O", 0.972, 0.1802, 0.6964], ["O", 0.8435, 0.7213, 0.7447], ["O", 0.8807, 0.9948, 0.7605]]}, "structure_after_r2scan": {"lattice_angstrom": [[9.567, 5.524, 0.0], [-9.567, 5.524, 0.0], [0.0, 0.0, 46.054]], "sites_fractional": [["Ga", 0.0012, 0.5, 0.6085], ["Ga", 0.1663, 0.8368, 0.6075], ["Ga", 0.0008, 0.0024, 0.6092], ["Ga", 0.1666, 0.3348, 0.6098], ["Ga", 0.3373, 0.6662, 0.6101], ["Ga", 0.34, 0.1712, 0.6088], ["Ga", 0.5002, 0.4984, 0.6102], ["Ga", 0.6705, 0.8391, 0.6095], ["Ga", 0.5001, 0.998, 0.6089], ["Ga", 0.6698, 0.3363, 0.6097], ["Ga", 0.8354, 0.6695, 0.6077], ["Ga", 0.8365, 0.1697, 0.61], ["N", 0.1706, 0.6694, 0.5964], ["N", 0.3361, 0.002, 0.5948], ["N", 0.1699, 0.1684, 0.5964], ["N", 0.3349, 0.4999, 0.5955], ["N", 0.5017, 0.833, 0.5952], ["N", 0.5044, 0.3368, 0.5947], ["N", 0.6656, 0.6686, 0.5965], ["N", 0.8357, 0.0036, 0.5951], ["N", 0.6678, 0.1668, 0.5965], ["N", 0.8359, 0.5026, 0.5951], ["N", 0.0011, 0.8376, 0.594], ["N", 0.001, 0.3333, 0.5947], ["Ga", 0.1676, 0.6669, 0.5533], ["Ga", 0.3341, 0.0007, 0.5527], ["Ga", 0.1672, 0.1671, 0.5535], ["Ga", 0.3336, 0.4998, 0.5533], ["Ga", 0.5001, 0.8331, 0.553], ["Ga", 0.5008, 0.3341, 0.5529], ["Ga", 0.6658, 0.6667, 0.5534], ["Ga", 0.8337, 0.0007, 0.553], ["Ga", 0.6671, 0.1668, 0.5535], ["Ga", 0.8335, 0.5001, 0.5529], ["Ga", 0.0001, 0.8343, 0.5523], ["Ga", 0.0001, 0.3328, 0.5528], ["N", 0.0, 0.5, 0.5389], ["N", 0.1667, 0.8333, 0.5389], ["N", 0.0, 0.0, 0.5389], ["N", 0.1667, 0.3333, 0.5389], ["N", 0.3333, 0.6667, 0.5389], ["N", 0.3333, 0.1667, 0.5389], ["N", 0.5, 0.5, 0.5389], ["N", 0.6667, 0.8333, 0.5389], ["N", 0.5, 0.0, 0.5389], ["N", 0.6667, 0.3333, 0.5389], ["N", 0.8333, 0.6667, 0.5389], ["N", 0.8333, 0.1667, 0.5389], ["Ga", 0.0, 0.5, 0.4964], ["Ga", 0.1667, 0.8333, 0.4964], ["Ga", 0.0, 0.0, 0.4964], ["Ga", 0.1667, 0.3333, 0.4964], ["Ga", 0.3333, 0.6667, 0.4964], ["Ga", 0.3333, 0.1667, 0.4964], ["Ga", 0.5, 0.5, 0.4964], ["Ga", 0.6667, 0.8333, 0.4964], ["Ga", 0.5, 0.0, 0.4964], ["Ga", 0.6667, 0.3333, 0.4964], ["Ga", 0.8333, 0.6667, 0.4964], ["Ga", 0.8333, 0.1667, 0.4964], ["N", 0.1667, 0.6667, 0.4825], ["N", 0.3333, 1.0, 0.4825], ["N", 0.1667, 0.1667, 0.4825], ["N", 0.3333, 0.5, 0.4825], ["N", 0.5, 0.8333, 0.4825], ["N", 0.5, 0.3333, 0.4825], ["N", 0.6667, 0.6667, 0.4825], ["N", 0.8333, 1.0, 0.4825], ["N", 0.6667, 0.1667, 0.4825], ["N", 0.8333, 0.5, 0.4825], ["N", 0.0, 0.8333, 0.4825], ["N", 1.0, 0.3333, 0.4825], ["Ga", 0.1667, 0.6667, 0.4401], ["Ga", 0.3333, 1.0, 0.4401], ["Ga", 0.1667, 0.1667, 0.4401], ["Ga", 0.3333, 0.5, 0.4401], ["Ga", 0.5, 0.8333, 0.4401], ["Ga", 0.5, 0.3333, 0.4401], ["Ga", 0.6667, 0.6667, 0.4401], ["Ga", 0.8333, 1.0, 0.4401], ["Ga", 0.6667, 0.1667, 0.4401], ["Ga", 0.8333, 0.5, 0.4401], ["Ga", 0.0, 0.8333, 0.4401], ["Ga", 1.0, 0.3333, 0.4401], ["N", 0.0, 0.5, 0.4262], ["N", 0.1667, 0.8333, 0.4262], ["N", 0.0, 0.0, 0.4262], ["N", 0.1667, 0.3333, 0.4262], ["N", 0.3333, 0.6667, 0.4262], ["N", 0.3333, 0.1667, 0.4262], ["N", 0.5, 0.5, 0.4262], ["N", 0.6667, 0.8333, 0.4262], ["N", 0.5, 0.0, 0.4262], ["N", 0.6667, 0.3333, 0.4262], ["N", 0.8333, 0.6667, 0.4262], ["N", 0.8333, 0.1667, 0.4262], ["Ga", 0.0, 0.5, 0.3837], ["Ga", 0.1667, 0.8333, 0.3837], ["Ga", 0.0, 0.0, 0.3837], ["Ga", 0.1667, 0.3333, 0.3837], ["Ga", 0.3333, 0.6667, 0.3837], ["Ga", 0.3333, 0.1667, 0.3837], ["Ga", 0.5, 0.5, 0.3837], ["Ga", 0.6667, 0.8333, 0.3837], ["Ga", 0.5, 0.0, 0.3837], ["Ga", 0.6667, 0.3333, 0.3837], ["Ga", 0.8333, 0.6667, 0.3837], ["Ga", 0.8333, 0.1667, 0.3837], ["N", 0.1667, 0.6667, 0.3698], ["N", 0.3333, 1.0, 0.3698], ["N", 0.1667, 0.1667, 0.3698], ["N", 0.3333, 0.5, 0.3698], ["N", 0.5, 0.8333, 0.3698], ["N", 0.5, 0.3333, 0.3698], ["N", 0.6667, 0.6667, 0.3698], ["N", 0.8333, 1.0, 0.3698], ["N", 0.6667, 0.1667, 0.3698], ["N", 0.8333, 0.5, 0.3698], ["N", 0.0, 0.8333, 0.3698], ["N", 1.0, 0.3333, 0.3698], ["H", 0.3333, 1.0, 0.3476], ["H", 0.1667, 0.1667, 0.3476], ["H", 0.3333, 0.5, 0.3476], ["H", 0.5, 0.8333, 0.3476], ["H", 0.6667, 0.6667, 0.3476], ["H", 0.6667, 0.1667, 0.3476], ["H", 0.8333, 0.5, 0.3476], ["H", 0.0, 0.8333, 0.3476], ["H", 1.0, 0.3333, 0.3476], ["Ga", 0.9965, 0.4989, 0.0001], ["Ga", 0.164, 0.83, 0.9998], ["Ga", 0.9951, 0.9986, 0.9989], ["Ga", 0.1645, 0.3314, 0.0003], ["Ga", 0.328, 0.6629, 0.0009], ["Ga", 0.333, 0.1663, 0.9979], ["Ga", 0.4982, 0.4962, 0.0011], ["Ga", 0.6659, 0.8324, 0.0006], ["Ga", 0.5009, 0.0023, 0.9998], ["Ga", 0.6674, 0.3322, 0.0007], ["Ga", 0.8328, 0.6663, 0.0014], ["Ga", 0.8287, 0.1624, 0.0001], ["N", 0.1635, 0.6641, 0.0143], ["N", 0.3317, 0.9993, 0.0131], ["N", 0.1656, 0.1642, 0.0128], ["N", 0.3311, 0.4976, 0.0144], ["N", 0.4969, 0.8325, 0.0132], ["N", 0.4992, 0.3302, 0.0136], ["N", 0.6649, 0.6651, 0.0142], ["N", 0.8299, 0.9986, 0.0146], ["N", 0.6657, 0.166, 0.0146], ["N", 0.8318, 0.4988, 0.0149], ["N", 1.0, 0.8344, 0.0135], ["N", 0.9962, 0.3307, 0.0131], ["Ga", 0.1662, 0.6665, 0.0565], ["Ga", 0.3332, 0.0003, 0.0557], ["Ga", 0.1668, 0.166, 0.0556], ["Ga", 0.3329, 0.4996, 0.0565], ["Ga", 0.4997, 0.8337, 0.056], ["Ga", 0.4997, 0.3324, 0.0562], ["Ga", 0.6666, 0.6666, 0.0565], ["Ga", 0.8331, 0.0, 0.0565], ["Ga", 0.6667, 0.1666, 0.0566], ["Ga", 0.8332, 0.4997, 0.0567], ["Ga", 0.0004, 0.834, 0.056], ["Ga", 0.9993, 0.333, 0.056], ["N", 0.0, 0.5, 0.0703], ["N", 0.1667, 0.8333, 0.0703], ["N", 0.0, 0.0, 0.0703], ["N", 0.1667, 0.3333, 0.0703], ["N", 0.3333, 0.6667, 0.0703], ["N", 0.3333, 0.1667, 0.0703], ["N", 0.5, 0.5, 0.0703], ["N", 0.6667, 0.8333, 0.0703], ["N", 0.5, 0.0, 0.0703], ["N", 0.6667, 0.3333, 0.0703], ["N", 0.8333, 0.6667, 0.0703], ["N", 0.8333, 0.1667, 0.0703], ["Ga", 0.0, 0.5, 0.1128], ["Ga", 0.1667, 0.8333, 0.1128], ["Ga", 0.0, 0.0, 0.1128], ["Ga", 0.1667, 0.3333, 0.1128], ["Ga", 0.3333, 0.6667, 0.1128], ["Ga", 0.3333, 0.1667, 0.1128], ["Ga", 0.5, 0.5, 0.1128], ["Ga", 0.6667, 0.8333, 0.1128], ["Ga", 0.5, 0.0, 0.1128], ["Ga", 0.6667, 0.3333, 0.1128], ["Ga", 0.8333, 0.6667, 0.1128], ["Ga", 0.8333, 0.1667, 0.1128], ["N", 0.1667, 0.6667, 0.1267], ["N", 0.3333, 1.0, 0.1267], ["N", 0.1667, 0.1667, 0.1267], ["N", 0.3333, 0.5, 0.1267], ["N", 0.5, 0.8333, 0.1267], ["N", 0.5, 0.3333, 0.1267], ["N", 0.6667, 0.6667, 0.1267], ["N", 0.8333, 1.0, 0.1267], ["N", 0.6667, 0.1667, 0.1267], ["N", 0.8333, 0.5, 0.1267], ["N", 0.0, 0.8333, 0.1267], ["N", 1.0, 0.3333, 0.1267], ["Ga", 0.1667, 0.6667, 0.1692], ["Ga", 0.3333, 1.0, 0.1692], ["Ga", 0.1667, 0.1667, 0.1692], ["Ga", 0.3333, 0.5, 0.1692], ["Ga", 0.5, 0.8333, 0.1692], ["Ga", 0.5, 0.3333, 0.1692], ["Ga", 0.6667, 0.6667, 0.1692], ["Ga", 0.8333, 1.0, 0.1692], ["Ga", 0.6667, 0.1667, 0.1692], ["Ga", 0.8333, 0.5, 0.1692], ["Ga", 0.0, 0.8333, 0.1692], ["Ga", 1.0, 0.3333, 0.1692], ["N", 0.0, 0.5, 0.1831], ["N", 0.1667, 0.8333, 0.1831], ["N", 0.0, 0.0, 0.1831], ["N", 0.1667, 0.3333, 0.1831], ["N", 0.3333, 0.6667, 0.1831], ["N", 0.3333, 0.1667, 0.1831], ["N", 0.5, 0.5, 0.1831], ["N", 0.6667, 0.8333, 0.1831], ["N", 0.5, 0.0, 0.1831], ["N", 0.6667, 0.3333, 0.1831], ["N", 0.8333, 0.6667, 0.1831], ["N", 0.8333, 0.1667, 0.1831], ["Ga", 0.0, 0.5, 0.2256], ["Ga", 0.1667, 0.8333, 0.2256], ["Ga", 0.0, 0.0, 0.2256], ["Ga", 0.1667, 0.3333, 0.2256], ["Ga", 0.3333, 0.6667, 0.2256], ["Ga", 0.3333, 0.1667, 0.2256], ["Ga", 0.5, 0.5, 0.2256], ["Ga", 0.6667, 0.8333, 0.2256], ["Ga", 0.5, 0.0, 0.2256], ["Ga", 0.6667, 0.3333, 0.2256], ["Ga", 0.8333, 0.6667, 0.2256], ["Ga", 0.8333, 0.1667, 0.2256], ["N", 0.1667, 0.6667, 0.2395], ["N", 0.3333, 1.0, 0.2395], ["N", 0.1667, 0.1667, 0.2395], ["N", 0.3333, 0.5, 0.2395], ["N", 0.5, 0.8333, 0.2395], ["N", 0.5, 0.3333, 0.2395], ["N", 0.6667, 0.6667, 0.2395], ["N", 0.8333, 1.0, 0.2395], ["N", 0.6667, 0.1667, 0.2395], ["N", 0.8333, 0.5, 0.2395], ["N", 0.0, 0.8333, 0.2395], ["N", 1.0, 0.3333, 0.2395], ["H", 0.3333, 1.0, 0.2616], ["H", 0.1667, 0.1667, 0.2616], ["H", 0.3333, 0.5, 0.2616], ["H", 0.5, 0.8333, 0.2616], ["H", 0.6667, 0.6667, 0.2616], ["H", 0.6667, 0.1667, 0.2616], ["H", 0.8333, 0.5, 0.2616], ["H", 0.0, 0.8333, 0.2616], ["H", 1.0, 0.3333, 0.2616], ["Zr", 0.688, 0.9976, 0.752], ["Zr", 0.6472, 0.663, 0.727], ["Nb", 0.823, 0.51, 0.9371], ["O", 0.1544, 0.4839, 0.9097], ["O", 0.7915, 0.1349, 0.9601], ["Nb", 0.9903, 0.8277, 0.6727], ["O", 0.2919, 0.8116, 0.8096], ["O", 0.2141, 0.9792, 0.9023], ["Nb", 0.8502, 0.0217, 0.6767], ["O", 0.1155, 0.0347, 0.7952], ["O", 0.1011, 0.0994, 0.7397], ["O", 0.6265, 0.7861, 0.7619], ["O", 0.1592, 0.8698, 0.647], ["O", 0.1498, 0.525, 0.813], ["O", 0.0013, 0.7637, 0.7944], ["O", 0.1828, 0.3665, 0.7573], ["O", 0.3003, 0.3313, 0.815], ["O", 0.4856, 0.3547, 0.8782], ["O", 0.2535, 0.9799, 0.7523], ["O", 0.0569, 0.1392, 0.8574], ["O", 0.1555, 0.3271, 0.9605], ["O", 0.9935, 0.69, 0.6937], ["O", 0.8372, 0.6473, 0.9619], ["O", 0.4585, 0.1526, 0.8133], ["O", 0.9793, 0.998, 0.6497], ["O", 0.3571, 0.8519, 0.7018], ["O", 0.9388, 0.5593, 0.8287], ["O", 0.4206, 0.5912, 0.8007], ["O", 0.6812, 0.298, 0.8533], ["O", 0.4726, 0.9411, 0.7599], ["O", 0.6776, 0.5973, 0.8055], ["Zr", 0.323, 0.4766, 0.6765], ["Zr", 0.5711, 0.864, 0.869], ["O", 0.8745, 0.3939, 0.7017], ["O", 0.4976, 0.9983, 0.8549], ["O", 0.3632, 0.691, 0.8627], ["Zr", 0.8786, 0.5554, 0.7257], ["Zr", 0.5429, 0.3534, 0.6765], ["O", 0.4844, 0.471, 0.6504], ["Nb", 0.3223, 0.6676, 0.8237], ["O", 0.0783, 0.7359, 0.7453], ["Zr", 0.3354, 0.0073, 0.6717], ["O", 0.6693, 0.3473, 0.649], ["O", 0.168, 0.3506, 0.6494], ["O", 0.9535, 0.9889, 0.9606], ["Nb", 0.9972, 0.1837, 0.7591], ["O", 0.3314, 0.8127, 0.9159], ["Nb", 0.6782, 0.1636, 0.9324], ["O", 0.9929, 0.5146, 0.9601], ["O", 0.6178, 0.7076, 0.85], ["O", 0.1725, 0.9881, 0.6963], ["Nb", 0.2839, 0.1571, 0.8104], ["O", 0.8262, 0.8647, 0.8129], ["O", 0.3543, 0.3367, 0.7006], ["Nb", 0.3488, 0.4238, 0.7762], ["Nb", 0.2906, 0.8286, 0.7412], ["Nb", 0.9227, 0.1624, 0.8392], ["O", 0.6571, 0.0175, 0.9091], ["Zr", 0.4847, 0.653, 0.9395], ["O", 0.6537, 0.8165, 0.9604], ["Zr", 0.1587, 0.6451, 0.9308], ["O", 0.9033, 0.4808, 0.7633], ["O", 0.2759, 0.1092, 0.851], ["O", 0.5126, 0.034, 0.9597], ["O", 0.6192, 0.7613, 0.9046], ["O", 0.2491, 0.6674, 0.7599], ["Nb", 0.9896, 0.3629, 0.6776], ["Zr", 0.8596, 0.4437, 0.8663], ["Zr", 0.441, 0.3295, 0.9255], ["O", 0.8604, 0.7062, 0.6465], ["O", 0.9995, 0.478, 0.6476], ["Zr", 0.8195, 0.9651, 0.9311], ["O", 0.677, 0.5064, 0.7079], ["O", 0.3495, 0.1691, 0.9576], ["O", 0.3697, 0.6613, 0.6499], ["O", 0.7764, 0.5826, 0.866], ["O", 0.969, 0.5957, 0.9081], ["Zr", 0.0242, 0.8904, 0.7597], ["O", 0.3585, 0.2527, 0.7684], ["O", 0.9829, 0.2025, 0.7995], ["O", 0.9277, 0.9271, 0.9011], ["O", 0.4222, 0.5014, 0.9097], ["O", 0.5009, 0.1642, 0.9116], ["O", 0.4575, 0.1646, 0.7014], ["O", 0.8507, 0.1981, 0.7454], ["O", 0.4859, 0.4899, 0.9611], ["Zr", 0.3316, 0.9779, 0.9349], ["O", 0.1815, 0.8227, 0.9599], ["Zr", 0.5975, 0.5696, 0.8806], ["O", 0.6607, 0.4962, 0.9189], ["Zr", 0.4983, 0.9935, 0.8069], ["O", 0.6798, 0.9621, 0.7038], ["O", 0.8605, 0.8646, 0.6957], ["Zr", 0.4849, 0.1749, 0.8643], ["O", 0.4701, 0.961, 0.649], ["O", 0.5019, 0.6616, 0.698], ["O", 0.5341, 0.833, 0.8206], ["O", 0.9451, 0.1724, 0.9146], ["O", 0.6791, 0.881, 0.6494], ["Nb", 0.0898, 0.9992, 0.8784], ["Zr", 0.5087, 0.8267, 0.6757], ["O", 0.6918, 0.3348, 0.9604], ["Zr", 0.2947, 0.1619, 0.7262], ["O", 0.7904, 0.3302, 0.9108], ["Nb", 0.1238, 0.3074, 0.9214], ["O", 0.9476, 0.3232, 0.8556], ["O", 0.4972, 0.5159, 0.7507], ["O", 0.1591, 0.4735, 0.697], ["O", 0.6889, 0.0668, 0.7923], ["O", 0.3754, 0.1753, 0.6482], ["O", 0.8566, 0.1751, 0.6505], ["O", 0.2344, 0.232, 0.9092], ["O", 0.3177, 0.6448, 0.9604], ["O", 0.0252, 0.8527, 0.854], ["Nb", 0.6448, 0.7447, 0.8035], ["O", 0.7603, 0.0156, 0.8536], ["Zr", 0.869, 0.7025, 0.8291], ["Zr", 0.0563, 0.6122, 0.7871], ["O", 0.9697, 0.1785, 0.6974], ["O", 0.8367, 0.7144, 0.744], ["O", 0.8716, 0.986, 0.7596]]}, "definitions": "The barrier for holes is the channel's valence edge less the insulator's, and that for electrons is the insulator's conduction edge less the channel's. By our own rule, the glass's valence edge passes over one filled level for every 20 anions, which in oxides usually puts it 0.2 to 0.7 eV under the highest, and with nitrogen can put it further. Its conduction edge passes over up to as many empty levels that are spread over fewer than ten atoms.", "run_times": ["r²SCAN and HSE06 on the channel's crystal (4 atoms): 11 s on 16 vCPUs (Intel Xeon).", "melt, quench and vibrations of the glass with PET-MAD, 6 runs (96 atoms): 1,374 to 2,342 s each on 4 vCPUs (AMD EPYC).", "r²SCAN relaxation of the glass in the DFT code, 6 runs (96 atoms): 196 to 757 s each on 16 vCPUs (Intel Xeon).", "levels of the glass in the DFT code, once with HSE06 and twice with dielectric-dependent PBE0, 6 runs (96 atoms): 239 to 352 s each on 16 vCPUs (AMD EPYC, Intel Xeon).", "melt and quench of the insulator on the channel with PET-MAD, 10 runs (289 atoms): 1,185 to 1,449 s each on 16 vCPUs (AMD EPYC).", "r²SCAN relaxation of the stack in the DFT code, 10 runs (379 atoms): 401 to 1,022 s each on 16 vCPUs (Intel Xeon)."]}